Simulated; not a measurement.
{"formula": "BaSeO3", "space_group": "P2_1/m", "property": "dielectric response", "method": {"name": "r²SCAN perturbation theory, at 0 K", "program": "dft", "known_error": "In our tests against measurements, in r²SCAN, electronic permittivities of main-group and closed-shell compounds were typically 4% too high (65 crystals), and static ones under 20 were 4% off (85, mostly measured at room temperature)."}, "notes": ["The indices and the reflectance, at normal incidence, hold well below the gap and above the vibrations, and the polarisability is by Clausius and Mossotti's relation. A single permittivity is a mean over directions, and the single index and the reflectance follow from the mean electronic permittivity. The principal indices are listed lowest first, and the birefringence is their spread.", "Tensors have x along a and y in the plane of a and b, and a Born tensor is that of the atom at its site's listed position, with a row for each direction of the field. An element's sites are numbered in the structure's order.", "The listed frequencies are harmonic, at Γ and transverse, with each degenerate set given once. Stability away from Γ wasn't calculated.", "The remaining notes are on the crystal's structure and ground state.", "The gap in r²SCAN is typically 20 to 30% too narrow, by our tests."], "values": {"static_permittivity": 9.26, "electronic_permittivity": 3.2, "ionic_permittivity": 6.07, "refractive_index": 1.79, "principal_refractive_indices": [1.728, 1.809, 1.825], "birefringence": 0.097, "reflectance_below_the_gap": 0.08, "electronic_polarisability_Å3_per_formula_unit": 8.82, "static_permittivity_tensor": [[7.92, 0, 0.62], [0, 11.4, 0], [0.62, 0, 8.42]], "electronic_permittivity_tensor": [[3.24, 0, 0.15], [0, 3.27, 0], [0.15, 0, 3.08]], "born_charges_e": [{"site": "Ba", "mean": 2.73, "tensor": [[2.78, 0, 0.14], [0, 2.66, 0], [0.07, 0, 2.75]]}, {"site": "Se", "mean": 2.37, "tensor": [[2.39, 0, 0.68], [0, 2.85, 0], [0.68, 0, 1.89]]}, {"site": "O1", "mean": -1.68, "tensor": [[-2.5, 0, -0.21], [0, -1.26, 0], [-0.67, 0, -1.27]]}, {"site": "O2", "mean": -1.71, "tensor": [[-1.33, -0.31, -0.3], [-0.07, -2.13, -0.73], [-0.04, -0.28, -1.68]]}], "infrared_active_frequencies_cm-1": [90, 119, 129, 153, 173, 206, 363, 392, 429, 707, 722, 793], "permittivity_that_each_adds": [1.78, 1.18, 1.16, 0.05, 0.55, 0.38, 0.09, 0.14, 0.21, 0.24, 0.23, 0.04], "other_optical_frequencies_cm-1": [70, 70, 91, 100, 111, 132, 157, 191, 192, 368, 379, 443, 731, 733, 803], "highest_polar_longitudinal_frequency_cm-1": 814}, "structure": {"cell": {"a": 4.709, "b": 5.66, "c": 6.865, "beta": 107.1}, "sites": [["Ba", "2e", 0.1567, 0.25, 0.2923], ["Se", "2e", 0.4321, 0.25, 0.8383], ["O", "2e", 0.8067, 0.25, 0.8812], ["O", "4f", 0.3236, 0.017, 0.677]], "relaxed_in": "r²SCAN", "starting_structure": "a calculated one from the Materials Project"}, "ground_state": {"method": "r²SCAN", "program": "dft", "energy_above_hull_meV_per_atom": 0, "magnetic_order": "none"}, "notes_on_the_results": {"notes": ["Of the 6.07 that the ions add to the mean permittivity, 1.78 comes from the vibration at 90 cm⁻¹ (kinetic energy 40% O, 35% Ba and 25% Se), 1.18 from that at 119 cm⁻¹ (46% Ba, 34% Se and 21% O) and 1.16 from that at 129 cm⁻¹ (47% Ba, 37% Se and 17% O). The polar vibrations' mean frequency, weighted by what each adds and taken over inverse squares, is 123 cm⁻¹.", "The lowest optical vibration's kinetic energy is 51% Ba, 37% Se and 12% O, and the highest one's 88% O and 12% Se.", "The structure's symmetry forbids piezoelectricity."]}, "run_times": {"this_property": ["r²SCAN DFPT Γ-point phonons, permittivity and Born charges with their ground state (10 atoms, 60 k-points, 96-point k-mesh for the field's response in a reduced basis): 99 s on 16 vCPUs (AMD EPYC)."]}}